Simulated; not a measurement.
{"formula": "Sr3Ni2In3", "space_group": "C2/m", "property": "orbital make-up of the electronic states", "method": {"name": "r²SCAN, with Löwdin's projections of the states", "program": "our DFT code", "known_error": "In our tests on 61 crystals, our DFT code and VASP agreed within 0.05 eV on a centre and 1 point on a share nine times in ten, but another choice of orbitals often changes a share by 10 to 60% of itself, and typically moves a centre by 0.1 eV, or by 0.3 for an early metal's d and 0.7 for a metal's p."}, "notes": ["Our DFT code projects the states on free atoms' orbitals, made orthogonal by Löwdin's method, and our own script averages over energy, so counts and shares are approximate.", "A shell's centre is the mean energy of the middle 80% of its filled states, over all its element's atoms, and its marks are the means around their 10% and 90% points. Its count includes its share of the bonds, so a formally empty shell has one too.", "Energies are from the Fermi level, and states are counted down to −12 eV, or −17 for In 5s and In 5p. A shell may have gaps between its marks, so its centre is a mean and needn't be a level. Weight in a distant band can pull a mark far out, and the centre too.", "Densities of states are of both spins, and are converged to about 5%, except beside narrow peaks and in dips. Those at the Fermi level are averaged over about 0.1 eV, so beside a steep edge they take in its tail.", "The rest of the states lies in shells that aren't named, such as most elements' outer s, or in no orbital, as between the atoms. Most metals' empty p shells aren't projected on, so their neighbours' counts and shares take in part of that weight.", "The empty d shell of Sr is projected on for the shares, and not for the counts.", "The d shell of Sr is wide enough to take in part of the neighbours' states, so its weight at the Fermi level can be too high.", "These states are calculated without spin–orbit coupling, which would split In 5p."], "values": {"filled_shells": {"Ni 3d": {"electrons_per_atom": 9.0, "centre_eV": -1.57, "lower_mark_eV": -2.5, "upper_mark_eV": -0.8}, "In 5s": {"electrons_per_atom": 1.6, "centre_eV": -5.39, "lower_mark_eV": -6.8, "upper_mark_eV": -2.3}, "In 5p": {"electrons_per_atom": 2.7, "centre_eV": -1.68, "lower_mark_eV": -3.9, "upper_mark_eV": -0.4}}, "states_at_the_fermi_level_per_eV_per_atom": 0.48, "mean_states_per_eV_per_atom_in_ranges_from_the_fermi_level": {"−1.5 to 0 eV": 1.15, "−0.3 to 0 eV": 0.55, "0 to 0.3 eV": 0.5, "0 to 1.5 eV": 0.54}, "shares_at_the_fermi_level_percent": {"In 5p": 41, "Ni 3d": 25, "Sr 4d": 23, "In 5s": 3, "the rest": 8}, "states_at_the_fermi_level_per_eV_per_atom_of_its_element": {"Sr 4d": 0.29, "Ni 3d": 0.47, "In 5s": 0.042, "In 5p": 0.52}}, "structure": {"cell": {"a": 18.39, "b": 4.251, "c": 5.65, "beta": 100.19}, "sites": [["Sr", "2a", 0, 0, 0], ["Sr", "4i", 0.1602, 0, 0.5739], ["Ni", "4i", 0.2267, 0, 0.0775], ["In", "2d", 0, 0.5, 0.5], ["In", "4i", 0.3523, 0, 0.9292]], "relaxed_in": "r²SCAN", "starting_structure": "a calculated one from the Alexandria database"}, "ground_state": {"method": "r²SCAN", "program": "our DFT code", "energy_above_hull_meV_per_atom": 41, "magnetic_order": "none"}, "notes_on_the_results": {"notes": ["Within 1.5 eV of the Fermi level the density of states, per eV and atom and averaged over about 0.1 eV, is highest (1.98) at −1.35 eV. It stays above half of that from −2.38 to −0.68 eV, which reaches beyond those 1.5 eV. Within 1.5 eV of the Fermi level it is lowest (0.43) at +0.95 eV."]}, "run_times": {"this_property": ["Our DFT code, r²SCAN single point with density of states, 2 runs (8 atoms, 567 k-points, 3,072-point k-mesh for the density of states): 71 to 73 s each on 16 vCPUs (AMD EPYC).", "Of these, the runs added for the analysis of the shells (methods run: r²SCAN) used 19 vCPU-minutes.", "Of these, the runs added for the analysis of the Fermi level (methods run: r²SCAN) used 19 vCPU-minutes.", "A calculation may also rest on runs that weren't added for it."]}}